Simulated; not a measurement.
{"formula": "SrB2Se4", "space_group": "R-3", "property": "relaxed structure and formation energy", "method": {"name": "r²SCAN+rVV10", "program": "dft"}, "notes": ["A learned potential took the relaxation's first steps, and DFT finished it. No distortion of lower symmetry was looked for, except any that an order of spins or orbitals brings, so the crystal may be unstable against one.", "The hull is built from a list of measured and predicted phases of these elements, in the same method. Most of those were relaxed by a learned potential and then loosely by DFT, which in a few left the potential's cell as it was.", "A label such as Sr1 counts that element's sites, in the structure's order.", "The gap in r²SCAN+rVV10 is typically 20 to 30% too narrow, by our tests."], "structure": {"cell": {"a": 9.148, "c": 22.025}, "sites": [["Sr", "3a", 0, 0, 0], ["Sr", "6c", 0, 0, 0.1947], ["B", "18f", 0.0343, 0.2178, 0.5832], ["Se", "18f", 0.0369, 0.2361, 0.4121], ["Se", "18f", 0.0507, 0.2815, 0.9074]], "relaxed_in": "r²SCAN+rVV10", "before_relaxation": {"source": "a guess, made by putting other elements into another crystal's structure, and relaxing or resizing it with learned potentials", "space_group": "R-3", "cell": {"a": 9.165, "c": 22.962}, "sites": [["Sr", "3a", 0, 0, 0], ["Sr", "6c", 0, 0, 0.1901], ["B", "18f", 0.0339, 0.2185, 0.5808], ["Se", "18f", 0.0361, 0.2346, 0.4156], ["Se", "18f", 0.0518, 0.2812, 0.9078]]}}, "values": {"formation_energy_eV_per_atom": -0.771, "energy_above_hull_meV_per_atom": 53, "cohesive_energy_eV_per_atom": 4.39, "band_gap_eV": 2.7, "gap_is_direct": true, "least_direct_gap_eV": 2.7, "density_g_per_cm3": 3.98, "volume_Å3_per_atom": 25.34, "magnetic_order": "none", "dimensions_of_bonding": 3, "is_polar": false, "nearest_neighbours_Å": {"B–Se": 1.93, "Sr–Se": 3.13}, "neighbours": {"Sr1": "6 Se at 3.13 Å [SrSe₆ octahedron, angles 82 to 98°]", "Sr2": "9 Se (3 at 3.27, 3 at 3.32 and 3 at 3.73 Å)", "B": "3 Se (1 at 1.93 and 2 at 1.94 Å)", "Se1": "2 B at 1.94 Å (112° apart) and 1 Sr at 3.73 Å", "Se2": "1 B at 1.93 Å and 3 Sr (1 at 3.13, 1 at 3.27 and 1 at 3.32 Å)"}, "shortest_distances_of_other_pairs_Å": {"Sr–B": 4.06}, "lowest_mixture_of_other_formulas": [{"formula": "BSe", "space_group": "C2/m", "share_of_atoms": 0.408, "formation_energy_eV_per_atom": -0.238, "structure_is_from": "our own calculations"}, {"formula": "Sr2B4Se13", "space_group": "P2_1/c", "share_of_atoms": 0.388, "formation_energy_eV_per_atom": -0.618, "structure_is_by_analogy": true}, {"formula": "SrSe", "space_group": "Fm-3m", "share_of_atoms": 0.204, "formation_energy_eV_per_atom": -2.388, "structure_is_from": "the Materials Project"}], "energy_above_that_mixture_meV_per_atom": 53}, "notes_on_the_results": {"notes": ["Through its 6 Se, Sr1 shares faces with 2 Sr, and corners with 6 Sr (Sr–Se–Sr 142°) and 6 B. Through its 9 Se, Sr2 shares a face with 1 Sr, edges with 3 Sr and 3 B, and corners with 3 Sr and 6 B. Through its 3 Se, B shares an edge with 1 Sr, and corners with 3 Sr and 2 B (B–Se–B 112°).", "The formation energy is relative to fcc Sr (ferromagnetic in r²SCAN+rVV10, unlike the real metal; the moments lower that metal by about 8 meV per Sr atom), α-rhombohedral B and trigonal Se.", "Another structure of this formula, one from our own calculations in space group Cccm, lies 52 meV per atom below the crystal. That structure has a formation energy of −0.823 eV per atom and 22.3 Å³ per atom, and is listed with 14 atoms in its primitive cell. On its own mesh of k-points, that structure's gap is 1.9 eV in r²SCAN+rVV10.", "No moments survive from a start with parallel spins.", "The band gap is direct, at the zone-boundary point k = (0, 0.5, 1). Here k is in the reciprocal axes of the conventional cell."], "on_the_method": {"known_error": "On compounds with a large volume per atom in our tests, it missed measured formation enthalpies by 0.06 eV per atom and volumes by 1.7% on average. Its competing phases and elements may have used any of our builds. Put on one zero, their energies agreed within 0.13 meV per atom in nine of ten, but about one magnetic run in fifty ended in another state."}}, "run_times": {"relaxation_and_ground_state": ["The learned potential PET-MAD, first guess at the structure, which DFT may not use (21 atoms): 14 s on 4 vCPUs (AMD EPYC).", "r²SCAN+rVV10 single point (21 atoms, 16 k-points, spin-polarised): 13 s on 4 vCPUs (AMD EPYC).", "r²SCAN+rVV10 single point (21 atoms, 4×4×4 k-mesh): 13 s on 16 vCPUs (Intel Xeon).", "r²SCAN+rVV10 relaxation (21 atoms, 16 k-points, 8 steps): 11 s on 16 vCPUs (AMD EPYC).", "r²SCAN+rVV10 single point with band energies, 3 runs (21 atoms, 16 k-points): from 7 s (bands at 15 k-points) to 24 s (bands at 43 k-points) on 16 vCPUs, summing to 48 s.", "Together these used 21 vCPU-minutes."]}}